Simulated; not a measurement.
{"formula": "BiAsO4", "space_group": "P2_1/c", "property": "electronic permittivity and Born charges", "method": {"name": "HSE06 perturbation theory, with the ions held, on the structure from r²SCAN", "program": "dft", "known_error": "In our tests of HSE06 on 19 crystals without moments, the electronic permittivity was typically 2% from the measured one, and at worst 35% too low."}, "notes": ["Those differ slightly, which adds to the error of any difference between the runs, and can by itself fail a check.", "The indices and the reflectance, at normal incidence, hold well below the gap and above the vibrations, and the polarisability is by Clausius and Mossotti's relation. A single permittivity is a mean over directions, and the single index and the reflectance follow from the mean electronic permittivity. The principal indices are listed lowest first, and the birefringence is their spread.", "Tensors have x along a and y in the plane of a and b, and a Born tensor is that of the atom at its site's listed position, with a row for each direction of the field. An element's sites are numbered in the structure's order.", "The structure's stability wasn't tested in HSE06.", "The values leave out spin–orbit coupling.", "The remaining notes are on the crystal's structure and ground state.", "With spin–orbit coupling a gap in r²SCAN is usually too narrow, so it needn't be nearer the real one than the gap without."], "caution": "Some of these results are doubtful; see the notes after them.", "structure": {"cell": {"a": 6.744, "b": 7.206, "c": 8.301, "beta": 126.66}, "sites": [["Bi", "4e", 0.1971, 0.1323, 0.2824], ["As", "4e", 0.3137, 0.6636, 0.202], ["O", "4e", 0.1347, 0.6433, 0.6124], ["O", "4e", 0.1629, 0.5035, 0.2372], ["O", "4e", 0.3599, 0.6018, 0.0267], ["O", "4e", 0.3878, 0.2076, 0.1084]], "relaxed_in": "r²SCAN", "starting_structure": "a measured one from the Crystallography Open Database"}, "values": {"electronic_permittivity": 4.32, "refractive_index": 2.08, "principal_refractive_indices": [2.054, 2.056, 2.126], "birefringence": 0.071, "reflectance_below_the_gap": 0.123, "electronic_polarisability_Å3_per_formula_unit": 10.1, "electronic_permittivity_tensor": [[4.52, 0, -0.03], [0, 4.23, 0], [-0.03, 0, 4.22]], "born_charges_e": [{"site": "Bi", "mean": 5.1, "tensor": [[4.94, 0.33, -0.12], [0.13, 5.0, 0.19], [-0.16, 0.11, 5.38]]}, {"site": "As", "mean": 3.8, "tensor": [[4.58, 0.15, -0.09], [-0.21, 3.69, 0], [-0.05, 0, 3.14]]}, {"site": "O1", "mean": -2.3, "tensor": [[-1.56, -0.58, -0.2], [-0.6, -3.05, 0.02], [-0.03, 0.36, -2.27]]}, {"site": "O2", "mean": -2.1, "tensor": [[-2.89, -0.18, 0.04], [-0.33, -2.39, 0.11], [0.02, 0.23, -1.01]]}, {"site": "O3", "mean": -2.37, "tensor": [[-2.69, 0.25, 0.25], [0.4, -1.82, -0.93], [0.27, -0.82, -2.61]]}, {"site": "O4", "mean": -2.14, "tensor": [[-2.37, -0.11, 0.12], [-0.18, -1.42, 0.83], [-0.04, 0.69, -2.61]]}]}, "measured": ["Measured: refractive index 2.2 (rooseveltite, at 589 nm)."], "ground_state": {"method": "r²SCAN", "program": "dft", "energy_above_hull_meV_per_atom": 0, "magnetic_order": "none"}, "notes_on_the_results": {"notes": ["The field's k-mesh was a little too coarse. So HSE06's response is corrected by two thirds of the change that r²SCAN shows from that mesh to a converged one, since HSE06's electronic permittivity changed by about that share in our tests. Uncorrected, the mean electronic permittivity is 4.26.", "The remaining notes are on the crystal's structure and ground state.", "Without spin–orbit coupling, a wide gap in r²SCAN of an oxide of Bi is typically within about 10% of the measured edge of absorption."]}, "run_times": {"this_property": ["HSE06 single point (24 atoms, 8 k-points): 21 s on 16 vCPUs (AMD EPYC).", "HSE06 DFPT permittivity and Born charges with their ground state (24 atoms, 8 k-points): 9.8 min on 16 vCPUs (AMD EPYC).", "r²SCAN DFPT permittivity and Born charges with their ground state (24 atoms, 8 k-points): 64 s on 16 vCPUs (AMD EPYC).", "r²SCAN DFPT permittivity and Born charges with their ground state (24 atoms, 36 k-points, further k-points of its own for the field's response): 29 s on 16 vCPUs (AMD EPYC).", "Together these used 3.1 vCPU-hours."]}}